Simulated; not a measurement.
{"formula": "CaLa2Zn4Si4", "space_group": "Immm", "property": "electric field gradients and quadrupole couplings", "method": {"name": "r²SCAN", "program": "dft", "known_error": "In our tests on 74 crystals, 83 quadrupole couplings of various elements lay typically 10% from the measured ones, and within 25% four times in five, though small ones can be far off."}, "notes": ["The gradients are for atoms at rest. Vzz is the tensor's principal value of largest size. A coupling is the size of eQVzz/h, for the isotope's tabulated quadrupole moment Q (Stone, IAEA, INDC(NDS)-0833, 2021). A site's number counts its element's sites in the structure's order."], "caution": "Some of these results are doubtful; see the notes after them.", "structure": {"cell": {"a": 4.216, "b": 4.306, "c": 24.495}, "sites": [["Ca", "2a", 0, 0, 0], ["La", "4j", 0.5, 0, 0.1459], ["Zn", "4i", 0, 0, 0.2502], ["Zn", "4j", 0.5, 0, 0.4067], ["Si", "4i", 0, 0, 0.452], ["Si", "4j", 0.5, 0, 0.3076]], "relaxed_in": "r²SCAN", "starting_structure": "a calculated one from the Open Quantum Materials Database"}, "values": {"sites": {"Ca": {"Vzz_1e21_V_per_m2": -1.41, "asymmetry": 0.03, "isotope": "43Ca", "quadrupole_coupling_size_MHz": 1.39, "highest_NQR_line_MHz": 0.298}, "La": {"Vzz_1e21_V_per_m2": -3.33, "asymmetry": 1.0, "isotope": "139La", "quadrupole_coupling_size_MHz": 16.6, "highest_NQR_line_MHz": 3.18}, "Zn1": {"Vzz_1e21_V_per_m2": -3.22, "asymmetry": 0.37, "isotope": "67Zn", "quadrupole_coupling_size_MHz": 9.49, "highest_NQR_line_MHz": 2.77}, "Zn2": {"Vzz_1e21_V_per_m2": -2.8, "asymmetry": 0.57, "isotope": "67Zn", "quadrupole_coupling_size_MHz": 8.27, "highest_NQR_line_MHz": 2.35}, "Si1": {"Vzz_1e21_V_per_m2": 0.86, "asymmetry": 0.28}, "Si2": {"Vzz_1e21_V_per_m2": 0.92, "asymmetry": 0.39}}}, "ground_state": {"method": "r²SCAN", "program": "dft", "energy_above_hull_meV_per_atom": 19, "magnetic_order": "none"}, "notes_on_the_results": {"notes": ["At Ca, Zn1, Zn2, Si1 and Si2, a coarser mesh of k-points may change the gradient by up to a quarter, or by 0.04 × 10²¹ V/m² where it is small.", "Where the asymmetry is near 1, Vzz's sign and axis say little."]}, "run_times": {"this_property": ["r²SCAN single point with electric field gradients (11 atoms, 880 k-points): 16 s on 16 vCPUs (AMD EPYC).", "r²SCAN single point with electric field gradients (11 atoms, 400 k-points): 33 s on 4 vCPUs (AMD EPYC).", "Together these used 6.5 vCPU-minutes."]}}